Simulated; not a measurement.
{"material": "amorphous SiO₂/largely crystalline HfO₂ with an oxide layer of Ho, at 3.6×10¹⁴ cations/cm²", "family": "thinner and thicker dipole layers between amorphous silica and largely crystalline hafnia", "design": {"dopant": "Ho", "codopant": null, "share": 50, "cations": 4}, "added_cations_1e14_per_cm2": {"Ho": 3.63}, "method": "Learned potentials made this structure. NEP89 quenched the two films, and PET-MAD relaxed them, and then, with every mass set to 25 u, melted the middle of the stack at 5000 K, held it at 3200 K for 4.5 ps, cooled it to 1400 K in 9 ps and then to 100 K, and relaxed it. r²SCAN in our DFT code at 500 eV (PAW, Γ point, dipole correction) then relaxed it for up to 12 steps, towards 0.12 eV/Å. Atoms tagged 0 stayed where the potentials put them, and those tagged 2 moved as one body. The undoped stacks' and crystalline oxides' values were calculated beforehand in our DFT code, with the same PAW files. A threshold shift is the vacuum step of a blank, which is the same stack with a layer of HfO₂, less this stack's. The learned potential is poor for open 4f shells, so it melted Y in place of Ho, and only the DFT relaxation tells the two apart. There Ho is trivalent, with its 4f electrons held in the core, so their levels are left out of the gap. The blank's layer has as many cations as this one. What HSE06 adds to the blank is taken from a blank with eight. No cell was tested for whether bonds still join the silica to the hafnia.", "check_against_measurements": "At this dose the method failed its check. With La, Al and Y, mean shifts from the blank were 0.165 V off, where predicting no shift gives 0.166, though the three came out in the measured order. From the stack with no layer, which wasn't the check's zero, they were 0.05 V off. The measured values were interpolated or scaled from other doses, and the other elements and quantities are unchecked at this one. No measured shift was compared for Ho.", "limits": "There is no silicon channel, gate metal or fixed charge, and the layer was put at the interface by hand. The potentials have no explicit long-range electrostatics. PET-MAD's energies favour large dipoles more than r²SCAN's do, so it probably exaggerates differences between layers. The slab's free faces can set its gap. The melt's height is fixed by an assumed volume for each oxide, which the added thickness mostly repeats.", "note": "This is one small glass. Its step scatters from glass to glass by 0.6 to 1.2 V, depending on the layer, so only the mean of many is a prediction. A state's shares are as our DFT code divides it among the atoms, and another division would give other shares.", "caution": "Some of these results are doubtful; see the notes after them.", "zero_of_the_shifts": "The blank only adds HfO₂ to HfO₂, which should shift nothing, yet its vacuum step lies 0.21 ± 0.05 V from that of the stack with no layer, for an unknown cause. So the zero of these shifts is unsure by about that much, and those from the blank were mostly more negative than the measured ones. This layer's mean shift is negative from the blank and positive from the stack with no layer, so the calculation doesn't show which way it moves a threshold.", "threshold_shift_of_all_cells_V": {"mean": -0.063, "standard_error": 0.062, "cells": 128, "mean_from_the_stack_with_no_layer": 0.15}, "r2SCAN": {"vacuum_step_hafnia_less_silica_eV": -2.344, "slab_gap_eV": 3.566, "highest_filled_state_shares": {"O": 0.95, "Si": 0.04, "Hf": 0.0, "Ho": 0.0}, "lowest_empty_state_shares": {"O": 0.4, "Si": 0.0, "Hf": 0.59, "Ho": 0.0}, "threshold_shift_V": 1.345, "largest_force_left_eV_per_angstrom": 0.018, "dopants": {"Ho": {"effective_coordination_number": 4.74, "oxygen_bond_angstrom": 2.204, "share_of_its_oxygens_on_Si": 0.63, "share_of_its_oxygens_on_Hf": 0.58}}, "Si_O_Si_bridges": 41, "oxygens_on_one_Si": 15, "O_O_bonds": 0}, "structure_from_the_learned_potentials": {"cell_angstrom": [10.5, 10.5, 28.0], "elements": "O O Si O O O O Si Si O O Si O O O Si O O Si Si Si O O Si O O O Si O O Si Si O O O O O Si Si O O O Si Si O O Si O O Si O O O O O O O O O Si O Si Si O O O O Si Si O O Si O Hf O Hf O Hf Hf O O Hf Hf O O O O Hf O O O O O O O Hf O Hf O Hf O Hf O O Hf O O Hf O O O Hf O Hf O O O O O Hf O O O Hf O O O O Hf Hf O Hf Hf Hf O O O Hf O O O O O Hf O Ho O O Ho Ho O O Ho O", "tags": "0111010001010011100100100000110011000100101011101110101000011010111101111122111211212222112221121111121221112222222211111211121212211212222112221111111111", "positions_angstrom": [[2.293, 9.936, 7.241], [7.635, 0.191, 10.243], [4.879, 10.098, 15.069], [2.542, 5.607, 10.81], [10.026, 10.475, 7.446], [0.535, 6.144, 12.64], [7.614, 9.796, 6.138], [3.198, 8.731, 6.647], [0.568, 2.601, 8.714], [0.456, 1.416, 14.014], [9.346, 1.275, 5.35], [1.315, 1.574, 12.665], [1.461, 1.271, 8.722], [9.196, 4.045, 5.481], [7.208, 7.448, 13.268], [6.569, 5.729, 9.796], [9.01, 4.264, 11.842], [6.15, 9.936, 8.293], [1.002, 10.329, 8.141], [6.649, 8.898, 13.531], [3.392, 6.002, 7.523], [3.493, 7.612, 7.8], [8.917, 1.614, 11.953], [0.441, 7.893, 5.847], [5.853, 1.203, 6.332], [0.282, 7.858, 7.488], [1.754, 5.787, 7.59], [6.083, 5.442, 6.789], [7.625, 10.03, 12.863], [5.014, 0.358, 10.494], [0.398, 6.431, 8.299], [9.341, 2.633, 6.27], [7.763, 6.628, 10.321], [3.94, 3.362, 10.58], [2.081, 8.043, 5.575], [0.166, 2.857, 7.172], [4.703, 9.292, 6.165], [2.94, 4.363, 9.804], [6.062, 10.117, 6.677], [10.09, 9.16, 5.265], [10.008, 1.948, 18.977], [6.029, 2.026, 8.792], [5.431, 3.957, 11.03], [9.2, 10.286, 6.041], [0.937, 9.456, 9.497], [1.564, 3.738, 9.287], [0.884, 9.493, 11.091], [9.614, 5.577, 7.703], [9.815, 9.622, 11.526], [3.086, 3.325, 17.671], [9.756, 2.662, 9.672], [6.267, 6.156, 8.232], [6.721, 4.07, 9.99], [4.55, 5.86, 6.322], [1.734, 0.222, 11.816], [10.116, 6.56, 5.335], [7.469, 5.895, 6.015], [5.995, 3.833, 6.792], [8.076, 2.392, 7.25], [6.214, 0.529, 9.484], [2.732, 2.095, 13.324], [9.087, 5.544, 6.126], [9.631, 2.919, 11.293], [3.85, 4.76, 8.493], [1.635, 8.131, 11.545], [5.008, 1.137, 14.544], [5.316, 5.634, 10.948], [1.318, 6.554, 11.26], [6.465, 2.39, 7.275], [0.716, 2.747, 11.751], [0.324, 6.533, 9.92], [8.476, 0.107, 11.621], [6.584, 4.79, 19.023], [8.285, 0.758, 18.578], [4.75, 0.556, 20.725], [8.242, 1.817, 22.304], [3.243, 2.762, 16.162], [9.967, 3.375, 17.522], [1.081, 0.581, 18.51], [6.488, 2.968, 22.733], [0.992, 9.629, 17.068], [6.566, 8.674, 17.323], [9.988, 4.403, 21.202], [8.38, 4.732, 17.183], [4.749, 5.805, 20.72], [9.995, 0.527, 22.678], [1.239, 0.561, 20.721], [4.744, 7.065, 22.301], [10.006, 4.777, 19.082], [8.04, 7.382, 16.911], [9.998, 8.218, 22.731], [8.245, 8.533, 20.918], [4.747, 8.532, 20.913], [6.488, 9.933, 19.039], [4.913, 7.451, 17.066], [4.743, 1.817, 22.304], [0.818, 1.906, 16.835], [4.912, 6.195, 18.635], [8.324, 9.915, 17.057], [6.725, 3.545, 17.36], [4.977, 10.233, 16.887], [1.24, 1.818, 22.303], [4.31, 4.314, 18.028], [1.239, 3.285, 20.911], [1.241, 7.068, 22.298], [2.968, 9.927, 18.977], [2.39, 4.576, 14.43], [1.454, 2.763, 15.109], [6.499, 0.527, 22.676], [4.742, 3.279, 20.909], [2.991, 5.776, 22.663], [9.995, 9.655, 21.205], [8.238, 5.811, 20.721], [2.99, 4.398, 21.199], [8.239, 3.284, 20.913], [1.234, 5.808, 20.718], [1.703, 4.158, 17.962], [3.07, 1.989, 18.618], [6.597, 7.316, 18.963], [9.813, 8.49, 16.732], [5.13, 9.427, 13.21], [2.992, 8.215, 22.729], [6.246, 1.935, 18.537], [4.713, 0.669, 18.647], [10.11, 7.26, 18.368], [6.493, 5.776, 22.677], [3.005, 6.853, 18.896], [6.492, 8.217, 22.735], [1.228, 6.068, 18.533], [6.498, 9.651, 21.207], [8.25, 0.56, 20.723], [0.895, 5.904, 14.808], [8.288, 6.162, 18.579], [6.491, 4.402, 21.204], [8.316, 2.235, 17.119], [9.99, 2.969, 22.731], [2.992, 0.526, 22.672], [8.244, 7.065, 22.305], [2.991, 2.967, 22.729], [6.373, 9.215, 15.182], [0.066, 4.224, 15.575], [1.244, 8.535, 20.907], [9.989, 5.777, 22.673], [2.995, 9.651, 21.204], [9.94, 9.966, 19.109], [8.696, 6.344, 12.152], [10.162, 7.518, 15.053], [5.569, 3.125, 12.407], [4.363, 0.787, 12.364], [4.514, 3.399, 14.348], [5.917, 4.027, 15.72], [3.428, 9.405, 15.123], [2.952, 8.544, 16.988], [1.647, 6.654, 16.568]]}, "structure_after_r2SCAN": {"cell_angstrom": [10.5, 10.5, 28.0], "elements": "O O Si O O O O Si Si O O Si O O O Si O O Si Si Si O O Si O O O Si O O Si Si O O O O O Si Si O O O Si Si O O Si O O Si O O O O O O O O O Si O Si Si O O O O Si Si O O Si O Hf O Hf O Hf Hf O O Hf Hf O O O O Hf O O O O O O O Hf O Hf O Hf O Hf O O Hf O O Hf O O O Hf O Hf O O O O O Hf O O O Hf O O O O Hf Hf O Hf Hf Hf O O O Hf O O O O O Hf O Ho O O Ho Ho O O Ho O", "tags": "0111010001010011100100100000110011000100101011101110101000011010111101111122111211212222112221121111121221112222222211111211121212211212222112221111111111", "positions_angstrom": [[2.293, 9.936, 7.241], [7.706, 0.231, 10.194], [5.037, 10.146, 14.98], [2.588, 5.617, 10.78], [10.026, 10.475, 7.446], [0.613, 6.149, 12.615], [7.614, 9.796, 6.138], [3.198, 8.731, 6.647], [0.568, 2.601, 8.714], [0.6, 1.486, 14.018], [9.346, 1.275, 5.35], [1.406, 1.612, 12.634], [1.461, 1.271, 8.722], [9.196, 4.045, 5.481], [7.282, 7.431, 13.209], [6.61, 5.724, 9.78], [9.042, 4.269, 11.835], [6.15, 9.936, 8.293], [1.002, 10.329, 8.141], [6.746, 8.894, 13.458], [3.392, 6.002, 7.523], [3.493, 7.612, 7.8], [8.984, 1.613, 11.963], [0.441, 7.893, 5.847], [5.853, 1.203, 6.332], [0.282, 7.858, 7.488], [1.754, 5.787, 7.59], [6.083, 5.442, 6.789], [7.717, 10.013, 12.794], [5.083, 0.328, 10.501], [0.398, 6.431, 8.299], [9.341, 2.633, 6.27], [7.814, 6.608, 10.307], [3.97, 3.35, 10.55], [2.081, 8.043, 5.575], [0.166, 2.857, 7.172], [4.703, 9.292, 6.165], [2.95, 4.348, 9.793], [6.062, 10.117, 6.677], [10.09, 9.16, 5.265], [10.253, 2.048, 18.905], [6.029, 2.026, 8.792], [5.476, 3.931, 10.96], [9.2, 10.286, 6.041], [0.995, 9.44, 9.483], [1.566, 3.737, 9.29], [0.957, 9.509, 11.072], [9.614, 5.577, 7.703], [9.886, 9.639, 11.482], [3.342, 3.424, 17.582], [9.763, 2.66, 9.676], [6.267, 6.156, 8.232], [6.768, 4.064, 9.931], [4.55, 5.86, 6.322], [1.795, 0.247, 11.796], [10.116, 6.56, 5.335], [7.469, 5.895, 6.015], [5.995, 3.833, 6.792], [8.076, 2.392, 7.25], [6.256, 0.53, 9.472], [2.838, 2.168, 13.243], [9.087, 5.544, 6.126], [9.672, 2.924, 11.292], [3.85, 4.76, 8.493], [1.705, 8.142, 11.525], [5.149, 1.197, 14.474], [5.366, 5.607, 10.934], [1.376, 6.569, 11.23], [6.465, 2.39, 7.275], [0.765, 2.775, 11.736], [0.341, 6.538, 9.926], [8.552, 0.121, 11.565], [6.838, 4.892, 18.928], [8.524, 0.856, 18.48], [5.008, 0.671, 20.637], [8.5, 1.933, 22.216], [3.467, 2.861, 16.072], [10.206, 3.474, 17.459], [1.334, 0.681, 18.422], [6.746, 3.084, 22.644], [1.247, 9.718, 17.011], [6.797, 8.762, 17.23], [10.247, 4.519, 21.113], [8.624, 4.837, 17.09], [5.008, 5.921, 20.631], [10.254, 0.642, 22.59], [1.497, 0.676, 20.632], [5.002, 7.18, 22.213], [10.256, 4.892, 18.997], [8.285, 7.488, 16.834], [10.256, 8.334, 22.643], [8.504, 8.649, 20.829], [5.005, 8.648, 20.824], [6.73, 10.037, 18.95], [5.149, 7.529, 16.98], [5.001, 1.933, 22.216], [1.078, 2.005, 16.782], [5.159, 6.292, 18.548], [8.547, 10.025, 16.962], [6.976, 3.644, 17.249], [5.172, 10.297, 16.804], [1.498, 1.934, 22.214], [4.577, 4.41, 17.918], [1.497, 3.4, 20.823], [1.5, 7.184, 22.209], [3.224, 10.024, 18.896], [2.626, 4.664, 14.356], [1.662, 2.85, 15.036], [6.757, 0.643, 22.587], [5.0, 3.395, 20.821], [3.25, 5.891, 22.575], [10.253, 9.771, 21.116], [8.496, 5.926, 20.632], [3.249, 4.514, 21.11], [8.498, 3.4, 20.825], [1.492, 5.924, 20.629], [1.969, 4.252, 17.914], [3.343, 2.093, 18.53], [6.838, 7.42, 18.88], [10.056, 8.607, 16.663], [5.233, 9.479, 13.182], [3.251, 8.331, 22.641], [6.482, 2.037, 18.417], [4.966, 0.758, 18.554], [10.364, 7.357, 18.28], [6.751, 5.891, 22.589], [3.26, 6.955, 18.834], [6.751, 8.333, 22.646], [1.49, 6.171, 18.438], [6.756, 9.766, 21.118], [8.508, 0.676, 20.634], [1.142, 5.992, 14.741], [8.54, 6.265, 18.487], [6.749, 4.518, 21.115], [8.571, 2.335, 17.04], [10.248, 3.085, 22.643], [3.251, 0.642, 22.583], [8.502, 7.181, 22.217], [3.25, 3.083, 22.641], [6.527, 9.25, 15.105], [0.316, 4.335, 15.539], [1.503, 8.651, 20.819], [10.247, 5.892, 22.585], [3.254, 9.767, 21.116], [10.181, 10.066, 19.016], [8.781, 6.339, 12.101], [10.42, 7.614, 15.015], [5.644, 3.054, 12.314], [4.456, 0.859, 12.333], [4.719, 3.448, 14.28], [6.175, 4.064, 15.592], [3.572, 9.484, 15.079], [3.192, 8.632, 16.946], [1.932, 6.744, 16.499]]}, "notes_on_the_results": {"known_limit": "Where our DFT code holds a lanthanide's 4f shell in the core, it uses pslibrary's PAW files with an added f projector. That projector was set by agreement with VASP, so a repeat in VASP isn't wholly independent. "}, "run_times": ["melt and quench of 2 cells with the learned potential PET-MAD, 64 runs (154 atoms): 1,901 to 5,498 s each on 4 vCPUs (AMD EPYC, Intel Xeon).", "r²SCAN relaxation in our DFT code, 128 runs (154 atoms): 103 to 530 s each on 16 vCPUs (AMD EPYC, Intel Xeon).", "HSE06 single point in our DFT code, 4 runs (154 atoms): 610 to 1,066 s each on 16 vCPUs (AMD EPYC, Intel Xeon)."]}